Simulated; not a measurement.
{"formula": "Ba2RhIr", "space_group": "Amm2", "property": "relaxed structure and formation energy", "method": {"name": "r²SCAN", "program": "dft", "known_error": "On alloys and other crystals with few anions or none in our tests, it missed measured formation enthalpies by 0.05 eV per atom and volumes by 1.5% on average. Its competing phases and elements may have used any of our builds. Put on one zero, their energies agreed within 0.13 meV per atom in nine of ten, but about one magnetic run in fifty ended in another state."}, "notes": ["A learned potential took the relaxation's first steps, and DFT finished it. No distortion of lower symmetry was looked for, except any that an order of spins or orbitals brings, so the crystal may be unstable against one.", "The values with spin–orbit coupling rest on a further run, with no atom moved. All the others leave it out.", "The hull is built from a list of measured and predicted phases of these elements, in the same method. Most of those were relaxed by a learned potential and then loosely by DFT, which in a few left the potential's cell as it was.", "In our tests the cohesive energies of 22 transition metals missed by 0.4 eV per atom on average, and a compound carries its elements' errors in proportion.", "The states at the Fermi level are averaged over about 0.1 eV.", "A label such as Ba1 counts that element's sites, in the structure's order.", "The formation energy is relative to bcc Ba, fcc Rh and fcc Ir."], "caution": "Some of these results are doubtful; see the notes after them.", "values": {"formation_energy_eV_per_atom": -0.243, "energy_above_hull_meV_per_atom": 33, "cohesive_energy_eV_per_atom": 4.4, "band_gap_eV": 0.0, "states_at_fermi_level_per_eV_per_atom": 0.51, "unenhanced_sommerfeld_coefficient_mJ_per_K2_per_mol_of_atoms": 1.19, "density_g_per_cm3": 7.71, "volume_Å3_per_atom": 30.66, "magnetic_order": "none", "formation_energy_with_spin_orbit_eV_per_atom": -0.234, "band_gap_with_spin_orbit_eV": 0.0, "states_at_fermi_level_with_spin_orbit_per_eV_per_atom": 0.52, "dimensions_of_bonding": 3, "is_polar": true, "nearest_neighbours_Å": {"Rh–Ir": 2.43, "Ba–Rh": 3.13, "Ba–Ir": 3.16}, "neighbours": {"Ba1": "3 Rh (2 at 3.13 and 1 at 3.45 Å), 4 Ir at 3.58 Å and 6 Ba (2 at 3.91 and 4 at 4.04 Å)", "Ba2": "3 Ir (2 at 3.16 and 1 at 3.41 Å), 4 Rh at 3.60 Å and 6 Ba (2 at 3.91 and 4 at 4.04 Å)", "Rh": "2 Ir at 2.43 Å (145° apart) and 7 Ba (2 at 3.13, 1 at 3.45 and 4 at 3.60 Å)", "Ir": "2 Rh at 2.43 Å (145° apart) and 7 Ba (2 at 3.16, 1 at 3.41 and 4 at 3.58 Å)"}, "lowest_mixture_of_other_formulas": [{"formula": "BaIr2", "space_group": "P4_332", "share_of_atoms": 0.375, "formation_energy_eV_per_atom": -0.362, "structure_is_by_analogy": true}, {"formula": "BaRh", "space_group": "R-3m", "share_of_atoms": 0.375, "formation_energy_eV_per_atom": -0.223, "structure_is_from": "Alexandria"}, {"formula": "Ba3Rh", "space_group": "C2/m", "share_of_atoms": 0.25, "formation_energy_eV_per_atom": -0.224, "structure_is_by_analogy": true}], "energy_above_that_mixture_meV_per_atom": 33}, "structure": {"cell": {"a": 4.628, "b": 4.932, "c": 10.747}, "sites": [["Ba", "2a", 0, 0, 0], ["Ba", "2b", 0.5, 0, 0.2937], ["Rh", "2a", 0, 0, 0.6789], ["Ir", "2b", 0.5, 0, 0.6105]], "relaxed_in": "r²SCAN", "before_relaxation": {"source": "a calculated one from the Alexandria database", "space_group": "Amm2", "cell": {"a": 4.677, "b": 4.966, "c": 10.885}, "sites": [["Ba", "2a", 0, 0, 0], ["Ba", "2b", 0.5, 0, 0.2942], ["Rh", "2a", 0, 0, 0.68], ["Ir", "2b", 0.5, 0, 0.6108]]}}, "notes_on_the_results": {"notes": ["Another structure of this formula, one from Alexandria in space group R3m, lies 13 meV per atom below the crystal. That structure has a formation energy of −0.256 eV per atom and 36.4 Å³ per atom, and is listed with 4 atoms in its primitive cell. On its own mesh of k-points, that structure's gap is zero in r²SCAN.", "No lower state came from starting with parallel or opposed spins."]}, "run_times": {"relaxation_and_ground_state": ["The learned potential PET-MAD, first guess at the structure, which DFT may not use (4 atoms): 12 s on 4 vCPUs (AMD EPYC).", "r²SCAN single point, 9 runs: from 12 s (4 atoms, 256 k-points, light settings) to 61 s (8 atoms, 128 k-points, spin-polarised, light settings) on 4 vCPUs (Intel Xeon), summing to 4.0 min.", "r²SCAN relaxation (4 atoms, 320 k-points, 6 steps): 32 s on 4 vCPUs (Intel Xeon).", "r²SCAN relaxation (4 atoms, 1,760 k-points, 6 steps): 60 s on 16 vCPUs (Intel Xeon).", "r²SCAN single point with band energies (4 atoms, 420 k-points, bands at 304 k-points): 40 s on 4 vCPUs (Intel Xeon).", "r²SCAN single point with density of states (4 atoms, 1,296 k-points): 72 s on 4 vCPUs (Intel Xeon).", "r²SCAN+SOC single point with density of states (4 atoms, 1,296 k-points): 35 s on 16 vCPUs (Intel Xeon).", "Together these used 52 vCPU-minutes."]}}